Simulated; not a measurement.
{"series": "The residual resistivity of RuAl (CsCl type) with vacancies on sites of Ru", "what_changes": "their number", "about": "These values are gathered from the members' own records, and the series may have further members that aren't given here. A pair of members is compared in the methods that have both. The methods disagree on it if two put it in opposite orders, each by more than any stated margin, and it's otherwise too close to tell if one is within that margin. Signs are counted likewise. A percentage is null where the mean size is within the margin. Agreement between methods doesn't show that they're right.", "quantities": [{"quantity": "the residual resistivity, in µΩ·cm", "methods_and_checks": ["The Kubo–Greenwood formula on plane-wave DFT in VASP, with our own extrapolation from an added scattering rate η to none, in three random supercells of about 200 sites, with their atoms at rest after relaxations by a learned potential and then PBEsol. The cells' scatter leaves a value unsure by several per cent or more, in all the methods alike, so close members' order is unsure. We didn't calculate whether a crystal would hold so much disorder. We compared about 680 of our results with about 3 defects for each 100 sites, in PBEsol, with the dilute limit by another method and program, which they needn't match exactly. In hosts with ample carriers, about 530 defects with no spin gave a median of 0.99 times that limit, with four fifths between 0.78 and 1.22 times, and all between 0.3 and 2.5. Another 70 weak scatterers, whose limit is under 5 µΩ·cm, gave 0.8 to 2.3 times, and 34 that were run with spin 0.2 to 1.9. In semimetals and other hosts with few carriers, 46 gave 0.1 to 3.3 times. That leaves out the cases that we call unresolved and ten whose guests lay in another place, and no larger amount was compared. The functionals share these errors, so their spread is no bound on them. This method narrowly passed its lab check on crystals. r²SCAN (or PBEsol, for three with moments) was off by a factor of 1.32 on average, where our limit for passing is 1.35, against the measured residual resistivities of 21 crystals with 2 to 26% of vacancies or solutes. It gave 0.6 to 1.3 times the measured value, but 3.5 times for one nitride whose perfect crystal is unstable. It put in the right order all ten pairs that differ only in amount, and whose measured values differ by over 20%. None had interstitials or exchanged atoms, and none was of NiAl, TiN, Ru, Mo, Rh or Ir."], "members": [{"member": "2.8 for each 100 of all its sites, which is 6% of its Ru sites", "r²SCAN": 18.6, "PBEsol": 18.8, "LDA": 18.8}, {"member": "6.1 for each 100 of all its sites, which is 12% of its Ru sites", "r²SCAN": 41.8, "PBEsol": 41.8, "LDA": 41.7}, {"member": "11.8 for each 100 of all its sites, which is 24% of its Ru sites", "r²SCAN": 75.2, "PBEsol": 74.6, "LDA": 74.5}], "agreement": {"margin": 2.0, "all methods": {"on_each_member's_sign": {"agree": 3, "disagree": 0}, "on_each_pair's_order": {"agree": 3, "disagree": 0}}, "PBEsol against r²SCAN": {"on_each_member's_sign": {"agree": 3, "disagree": 0}, "on_each_pair's_order": {"agree": 3, "disagree": 0}, "mean_difference": -0.133, "mean_absolute_difference_as_percent_of_the_mean_size": 0.6, "mean_absolute_difference_in_changes_between_members_as_percent_of_their_mean_size": 1.4}, "LDA against r²SCAN": {"on_each_member's_sign": {"agree": 3, "disagree": 0}, "on_each_pair's_order": {"agree": 3, "disagree": 0}, "mean_difference": -0.2, "mean_absolute_difference_as_percent_of_the_mean_size": 0.7, "mean_absolute_difference_in_changes_between_members_as_percent_of_their_mean_size": 1.6}}}]}